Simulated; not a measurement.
{"formula": "BaIrZnIn2", "space_group": "P4/mmm", "property": "magnetic ground state among collinear orders", "method": {"name": "r²SCAN", "program": "dft", "known_error": "On metals with no moment on V to Ni or in an f shell in our tests, it told rightly whether a magnet has a net moment or is an antiferromagnet in 4 of 7, gave moments to 7 of 18 that have no magnetic order, and made weak magnets' moments several times too large. Its competing phases and elements may have used any of our builds. Put on one zero, their energies agreed within 0.13 meV per atom in nine of ten, but about one magnetic run in fifty ended in another state."}, "notes": ["The moments are spins alone, and a site's is that within a sphere whose radius is about 0.4 of its atom's shortest bond.", "The values with spin–orbit coupling rest on a further run, with no atom moved and the spins started along c. All the others leave it out."], "caution": "Some of these results are doubtful; see the notes after them.", "structure": {"cell": {"a": 5.152, "c": 4.98}, "sites": [["Ba", "1a", 0, 0, 0], ["Ir", "1d", 0.5, 0.5, 0.5], ["Zn", "1c", 0.5, 0.5, 0], ["In", "2e", 0, 0.5, 0.5]], "relaxed_in": "r²SCAN", "starting_structure": "a calculated one from the Alexandria database"}, "values": {"magnetic_order": "ferromagnetic", "kind_of_order_is_decided_in_this_method": false, "net_moment_μB_per_formula_unit": 0.31, "magnetisation_T": 0.027, "site_moments_μB": {"Ba": 0.05, "Ir": 0.07}, "spin_polarisation_at_fermi_level_percent": -8, "with_spin_orbit": {"net_spin_moment_μB_per_formula_unit": 0.27}, "without_it_on_the_same_k_points": {"net_spin_moment_μB_per_formula_unit": 0.31}, "list_of_orders": [{"order": "parallel spins", "energy_meV_per_magnetic_atom": -8.3}, {"order": "no moments", "energy_meV_per_magnetic_atom": 0}]}, "ground_state": {"method": "r²SCAN", "program": "dft", "energy_above_hull_meV_per_atom": 63}, "notes_on_the_results": {"notes": ["By their coarse meshes of k-points, the list's energies can be several meV off.", "The polarisation is averaged over about 0.1 eV, and is negative since it favours the minority spin.", "The magnetic order is undecided, since the lowest states are too close to rank with confidence. One of them has no moments, and the values are for another. DFT often gives a metal weak moments that the real one lacks, so this one's may not be real.", "This is the lowest state found from seven collinear starts. The list's distances and energies, per Ir, are from rougher runs with fewer k-points, on the structure relaxed from parallel spins. With the full k-points, and relaxed only where that promised a gain, the best other state lies 2.9 meV per Ir higher. Most of the moment lies outside the spheres of the atoms that count as magnetic, so these energies aren't couplings between those atoms' spins."]}}